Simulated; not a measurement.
{"formula": "AgMn3(CO3)4", "space_group": "R32", "property": "band gap", "method": {"name": "HSE06, without phonons or spin–orbit coupling", "program": "dft", "known_error": "In our tests HSE06 and r²SCAN disagreed on which magnets are half-metals, as on Co₂MnSi and Co₂FeSi, and we have no test of one spin's gap against measurement."}, "notes": ["HSE06 exaggerates a metal's splitting of the spins, and can make a half-metal of one that really has no such gap, or no moments.", "The calculation keeps the crystal's symmetry, so it could miss a gap that needs orbitals or charges to order, or atoms to pair.", "The remaining notes are on the crystal's structure and ground state.", "r²SCAN+U can choose the wrong magnetic order, or give one to a crystal that really has none."], "caution": "The crystal's structure or ground state is in some doubt; see the notes after the results.", "values": {"band_gap_eV": 0.0, "gap_of_one_spin_eV": 5.29, "sizes_of_the_largest_moments_within_atomic_spheres_μB": {"Mn": 4.04}}, "structure": {"cell": {"a": 9.689, "c": 7.974}, "sites": [["Ag", "3a", 0, 0, 0], ["Mn", "9d", 0.5355, 0, 0], ["C", "3b", 0, 0, 0.5], ["C", "9e", 0.4629, 0, 0.5], ["O", "9e", 0.5969, 0, 0.5], ["O", "9e", 0.8676, 0, 0.5], ["O", "18f", 0.0008, 0.2019, 0.8085]], "relaxed_in": "r²SCAN+U (U = 1.7 eV on Mn)", "starting_structure": "a calculated one from the Alexandria database"}, "ground_state": {"method": "r²SCAN+U", "program": "dft", "energy_above_hull_meV_per_atom": 14, "band_gap_eV": 0.0, "magnetic_order": "ferromagnetic"}, "notes_on_the_results": {"notes": ["It is a half-metal in HSE06: the minority spin has a gap of 5.29 eV, with the Fermi level about 1.1 eV above the gap's lower edge.", "In r²SCAN+U it is a half-metal too.", "The remaining notes are on the crystal's structure and ground state.", "The ground state's Fermi level lies about 0.3 eV below a gap of about 3.3 eV, with 1 hole between them for every 20 atoms. A functional without exact exchange, or a high symmetry, can spread out a carrier that the real crystal traps.", "The crystal comes out as a metal with its U, which suits insulators: a U favours moments, and an order of charges or orbitals that would open a gap can be missed."]}, "run_times": {"this_property": ["HSE06 single point with band energies, 2 runs (20 atoms, 80 k-points, bands at 7 k-points, spin-polarised): 2.0 to 2.7 min each on 16 vCPUs (AMD EPYC).", "PBEsol+U single point, 2 runs (20 atoms, 3×3×3 k-mesh, spin-polarised): 9 to 11 s each on 4 vCPUs (AMD EPYC).", "PBEsol+U search for the lowest filling of the orbitals (20 atoms, 3×3×3 k-mesh, spin-polarised, light settings): 12 s on 4 vCPUs (AMD EPYC).", "Together these used 78 vCPU-minutes."]}}